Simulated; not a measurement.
{"formula": "NiInSe2", "space_group": "Cc", "property": "magnetic ground state among collinear orders", "method": {"name": "r²SCAN", "program": "dft", "known_error": "On metals of V to Ni other than oxides and halides in our tests, it told rightly whether a magnet has a net moment or is an antiferromagnet in 82 of 96, made strong magnets' net moments 14% too large on average, and gave moments to 13 of 22 that have no magnetic order. Its competing phases and elements may have used any of our builds. Put on one zero, their energies agreed within 0.13 meV per atom in nine of ten, but about one magnetic run in fifty ended in another state."}, "notes": ["The moments are spins alone, and a site's is that within a sphere whose radius is about 0.4 of its atom's shortest bond.", "A label such as Se1 counts that element's sites, in the structure's order.", "Moments that are too large can reverse the polarisation's sign, as they do in iron.", "In our tests r²SCAN made most magnetic metals' net moments too large, a few by over half. A weak moment can be several times too large, and even a large one may not be real.", "Without a U, r²SCAN can turn an insulating sulfide or selenide with moments into a metal, as r²SCAN did GaV₄S₈ in our tests, though most such metals had no gap in HSE06 either."], "caution": "Some of these results are doubtful; see the notes after them.", "structure": {"cell": {"a": 8.3, "b": 8.072, "c": 7.026, "beta": 125.3}, "sites": [["Ni", "4a", 0, 0.1133, 0], ["In", "4a", 0.0086, 0.3777, 0.5], ["Se", "4a", 0.12, 0.1106, 0.7658], ["Se", "4a", 0.1537, 0.3475, 0.2512]], "relaxed_in": "r²SCAN", "starting_structure": "a calculated one from the Alexandria database"}, "values": {"magnetic_order": "ferromagnetic", "kind_of_order_is_decided_in_this_method": true, "net_moment_μB_per_formula_unit": 1.0, "magnetisation_T": 0.12, "site_moments_μB": {"Ni": 0.88, "Se1": 0.03, "Se2": 0.04}, "spin_polarisation_at_fermi_level_percent": -98, "list_of_orders_from_another_structure_or_filling": [{"order": "parallel spins", "energy_meV_per_magnetic_atom": 0}, {"order": "spins opposed in half of the Ni–Ni pairs at 4.07 Å and all at 5.78 Å", "energy_meV_per_magnetic_atom": 12.6}, {"order": "spins opposed in 1/4 of the Ni–Ni pairs at 4.07 Å and half at 5.78 Å", "energy_meV_per_magnetic_atom": 17.0}, {"order": "spins opposed in half of the Ni–Ni pairs at 4.07 Å and none at 5.78 Å", "energy_meV_per_magnetic_atom": 17.1}, {"order": "spins opposed in all of the Ni–Ni pairs at 4.07 Å and none at 5.78 Å (0.4 μB on Ni)", "energy_meV_per_magnetic_atom": 92}]}, "ground_state": {"method": "r²SCAN", "program": "dft", "energy_above_hull_meV_per_atom": 80}, "notes_on_the_results": {"notes": ["By their coarse meshes of k-points, the list's energies can be several meV off.", "The runs in the list of orders had another structure, spin state or filling of the orbitals than the ground state, so their energies don't measure the coupling of its spins.", "The polarisation is averaged over about 0.1 eV, and is negative since it favours the minority spin.", "The crystal's relaxation began in space group I-42d with 8 atoms in the primitive cell, and didn't keep that symmetry.", "This is the lowest state found from seven collinear starts. The list's distances and energies, per Ni, are from rougher runs with fewer k-points, on the structure to which parallel spins first relaxed. With the two compared states relaxed and with the full k-points, the best other state lies 11.2 meV per Ni higher. The list leaves out further states, from +39 up.", "Parallel spins gain 31 meV per Ni by a distortion that changes the crystal's symmetry, to which an opposed order led, and the comparison allows for that."]}}